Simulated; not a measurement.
{"formula": "C20H36N4O10", "space_group": "P-1", "property": "effective masses", "method": {"name": "r²SCAN+rVV10 without spin–orbit coupling or phonons, as the bare bands' conductivity masses, averaged over each edge's carriers at 300 K", "program": "The DFT code and BoltzTraP2 26.3.1"}, "notes": ["A carrier's mass is the harmonic mean over directions.", "The distance to the next band is the least at one k-point, among the states within 0.1 eV of the edge.", "A density-of-states mass gives the effective density of states at 300 K, and can lie under the conductivity mass where a band isn't parabolic.", "Values are capped at 50 mₑ. A heavier mass is only rough, and the interpolation's noise can make it far too light.", "Coordinates of k are in the reciprocal axes of the conventional cell.", "The remaining notes are on the crystal's structure and ground state.", "The gap in r²SCAN+rVV10 is typically 20 to 30% too narrow, by our tests."], "caution": "Some of these results are doubtful; see the notes after them.", "structure": {"cell": {"a": 4.744, "b": 7.971, "c": 16.291, "alpha": 96.8, "beta": 96.04, "gamma": 107.94}, "sites": [["C", "2i", 0.0657, 0.4412, 0.4732], ["C", "2i", 0.1321, 0.5091, 0.3918], ["C", "2i", 0.1988, 0.6861, 0.134], ["C", "2i", 0.2014, 0.0745, 0.691], ["C", "2i", 0.2358, 0.8836, 0.8836], ["C", "2i", 0.244, 0.9775, 0.7606], ["C", "2i", 0.2755, 0.4052, 0.3358], ["C", "2i", 0.3622, 0.5635, 0.102], ["C", "2i", 0.3784, 0.7938, 0.8361], ["C", "2i", 0.4344, 0.5728, 0.0141], ["H", "2i", -0.036, 0.0547, 0.6731], ["H", "2i", 0.0726, 0.487, 0.6451], ["H", "2i", 0.0396, 0.0826, 0.8556], ["H", "2i", 0.0903, 0.6959, 0.5398], ["H", "2i", 0.1902, 0.8784, 0.9469], ["H", "2i", 0.2001, 0.5736, 0.2365], ["H", "2i", 0.2709, 0.4357, 0.5085], ["H", "2i", 0.2223, 0.4282, 0.1069], ["H", "2i", 0.3159, 0.218, 0.7089], ["H", "2i", 0.2314, 0.5581, 0.9714], ["H", "2i", 0.2846, 0.6475, 0.4049], ["H", "2i", 0.3307, 0.1834, 0.4537], ["H", "2i", 0.2712, 0.9995, 0.483], ["H", "2i", 0.2881, 0.0272, 0.6369], ["H", "2i", 0.4068, 0.2959, 0.9887], ["H", "2i", 0.4768, 0.6927, 0.8475], ["H", "2i", 0.4341, 0.4102, 0.8531], ["H", "2i", 0.4769, 0.8056, 0.7112], ["O", "2i", 0.1233, 0.6728, 0.2084], ["O", "2i", 0.1343, 0.7925, 0.0925], ["O", "2i", 0.3397, 0.1261, 0.5033], ["O", "2i", 0.3123, 0.4483, 0.2639], ["O", "2i", 0.3598, 0.282, 0.3602], ["N", "2i", 0.154, -0.0036, 0.8353], ["N", "2i", 0.3813, 0.8541, 0.7606]], "relaxed_in": "r²SCAN+rVV10", "starting_structure": "a measured one from the Crystallography Open Database"}, "values": {"electron_mass_mₑ": 7.7, "electron_masses_by_direction_mₑ": {"along b": 3.4, "at 8° from the normal to the bc plane": 13, "normal to the ab plane": "over 50"}, "electron_density_of_states_mass_mₑ": 5.7, "effective_density_of_conduction_states_at_300_K_per_cm3": 3.4e+20, "conduction_bottom_at": "zone-boundary point k = (0.5, 0, −0.5)", "distance_to_the_next_conduction_band_eV": 0.0, "hole_mass_mₑ": "over 50", "hole_masses_by_direction_mₑ": {"at 13° from a": 39, "at 23° from [1−11]": 45, "at 19° from [111]": "over 50"}, "hole_density_of_states_mass_mₑ": 16, "effective_density_of_valence_states_at_300_K_per_cm3": 1.6e+21, "valence_top_at": "zone-boundary point k = (0, 0.5, 0)", "distance_to_the_next_valence_band_eV": 0.0}, "ground_state": {"method": "r²SCAN+rVV10", "program": "dft", "energy_above_hull_meV_per_atom": 108, "magnetic_order": "none"}, "notes_on_the_results": {"notes": ["Electrons, whose edge lies at the zone-boundary point k = (0.5, 0, −0.5): 3.36 mₑ along b, 12.7 at 8° from the normal to the bc plane and 79 normal to the ab plane, with a harmonic mean of 7.71. Their density-of-states mass, with all bands and valleys, is 5.71 mₑ. At the edge's own wavevector, the next band lies 0.09 eV higher. Among the states within 0.1 eV of the edge, that vertical distance falls to zero.", "Holes, whose edge lies at the zone-boundary point k = (0, 0.5, 0): 39.4 mₑ at 13° from a, 45.4 at 23° from [1−11] and 97 at 19° from [111], with a harmonic mean of 52. Their density-of-states mass, with all bands and valleys, is 16.1 mₑ. At the edge's own wavevector, the next band lies 0.04 eV lower. Among the states within 0.1 eV of the edge, that vertical distance falls to zero.", "A check of the slopes at some points suggests that the interpolation makes the holes about 8% too heavy."], "on_the_method": {"known_error": "We have no test on bands as narrow as its electrons' and holes', whose masses depend strongly on the functional, and whose real carriers often hop as small polarons."}}, "run_times": {"this_property": ["r²SCAN+rVV10 single point with band energies, 4 runs (70 atoms, 24 k-points): from 40 s (bands at 62 k-points) to 68 s (bands at 320 k-points) on 16 vCPUs (Intel Xeon), summing to 3.5 min.", "BoltzTraP2, band interpolation and Boltzmann transport (70 atoms, 11 bands, 299 irreducible k-points): 3 s on 4 vCPUs (AMD EPYC).", "Together these used 56 vCPU-minutes."]}}